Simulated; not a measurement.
{"formula": "CsKNpS3", "space_group": "C2/c", "property": "magnetic ground state among collinear orders", "method": {"name": "r²SCAN+rVV10", "program": "dft", "known_error": "On compounds of Ce, Yb and the actinides in our tests, it told rightly whether a magnet has a net moment or is an antiferromagnet in 29 of 41, and gave moments to 30 of 43 that have no magnetic order."}, "notes": ["The moments are spins alone, and a site's is that within a sphere whose radius is about 0.4 of its atom's shortest bond.", "A label such as S1 counts that element's sites, in the structure's order.", "The values with spin–orbit coupling rest on a further run, with no atom moved and the spins started along c. All the others leave it out. A small change in an actinide's spin doesn't show that the coupling matters little.", "A partly filled 5f shell has several states in r²SCAN, and a calculation can end in one that is up to 0.1 eV per atom above the lowest, with another gap and another ranking of the magnetic orders.", "The moments on neptunium are the spins alone, without the orbital moment, which opposes the spin and is usually as large or larger. The real moments on neptunium, and their order, may be quite different, or they may vanish.", "r²SCAN puts the filled 5f levels of neptunium too high and the empty ones too low, so the real gap may be much wider than r²SCAN's."], "caution": "Some of these results are doubtful; see the notes after them.", "values": {"magnetic_order": "ferromagnetic", "kind_of_order_is_decided_in_this_method": false, "net_moment_μB_per_formula_unit": 3.0, "magnetisation_T": 0.17, "site_moments_μB": {"Np": 2.86, "S1": -0.08, "S2": -0.07}, "with_spin_orbit": {"sizes_of_spin_moments_μB": {"Np": 2.7}, "net_spin_moment_μB_per_formula_unit": 2.88}, "without_it_on_the_same_k_points": {"sizes_of_spin_moments_μB": {"Np": 2.86}, "net_spin_moment_μB_per_formula_unit": 3.0}, "list_of_orders": [{"order": "spins opposed in none of the Np–Np pairs at 4.00 Å, none at 7.49 Å and all at 7.55 Å", "energy_meV_per_magnetic_atom": -0.1}, {"order": "spins opposed in none of the Np–Np pairs at 4.00 Å, all at 7.49 Å and half at 7.55 Å", "energy_meV_per_magnetic_atom": -0.1}, {"order": "parallel spins", "energy_meV_per_magnetic_atom": 0}, {"order": "spins opposed in 1/4 of the Np–Np pairs at 4.00 Å, all at 7.49 Å and 1/4 at 7.55 Å", "energy_meV_per_magnetic_atom": 8.3}, {"order": "spins opposed in all of the Np–Np pairs at 4.00 Å, all at 7.49 Å and half at 7.55 Å", "energy_meV_per_magnetic_atom": 35}]}, "structure": {"cell": {"a": 7.491, "b": 15.231, "c": 7.275, "beta": 102.09}, "sites": [["Cs", "4e", 0, 0.2529, 0.25], ["K", "4e", 0, 0.581, 0.25], ["Np", "4e", 0, 0.9453, 0.25], ["S", "4e", 0, 0.78, 0.25], ["S", "8f", 0.2194, 0.0438, 0.5052]], "relaxed_in": "r²SCAN+rVV10", "starting_structure": "a calculated one from the Alexandria database"}, "ground_state": {"method": "r²SCAN+rVV10", "program": "dft", "energy_above_hull_meV_per_atom": 96}, "notes_on_the_results": {"notes": ["By their coarse meshes of k-points, the list's energies can be several meV off.", "The magnetic order is undecided, since the lowest states are too close to rank with confidence. One of them has opposed spins and no net moment, and the values are for another.", "This is the lowest state found from 11 collinear starts. The list's distances and energies, per Np, are from rougher runs with fewer k-points, on the structure relaxed from parallel spins. With the full k-points, and relaxed only where that promised a gain, the best other state lies within 0.1 meV per Np of it. The gap depends on the order: in r²SCAN+rVV10 and on the same k-points, another state, with opposed spins and no net moment, has a gap that is 0.05 eV wider. The list leaves out further states, from +16.9 up."]}}